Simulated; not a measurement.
{"series": "Ions by the loss of H from Si(O)HX, in the gas", "what_changes": "the ligand X", "about": "These values are gathered from the members' own records, and the series may have further members that aren't given here. A pair of members is compared in the methods that have both. The methods disagree on it if two put it in opposite orders, each by more than any stated margin, and it's otherwise too close to tell if one is within that margin. Signs are counted likewise. A percentage is null where the mean size is within the margin. Agreement between methods doesn't show that they're right.", "quantities": [{"quantity": "the threshold at 0 K of dissociative attachment, with the electron on what is lost, in eV", "methods_and_checks": ["A threshold is the least energy that an electron has to bring for the parts at rest, with no barrier or resonance calculated, and a negative one means that the step gives out energy. Single points in PySCF, in a triple-zeta basis with diffuse functions (quadruple zeta for CCSD(T)), on ωB97X-D3(BJ) structures, with a shared spin–orbit shift and, unless the value is vertical, zero-point energy. A member may never have been made. Each ion has the lowest form that any start reached. Other isomers weren't searched for, and may lie lower. Thresholds of attachment aren't checked against measurements."], "members": [{"member": "e⁻ + Si(O)HMe → Si(O)Me + H⁻ (X = Me)", "ωB97M-V": 2.82, "PBE0-D3(BJ)": 2.82, "r²SCAN-D4": 2.72, "B2GP-PLYP-D3(BJ)": 2.99, "CCSD(T)": 2.87}, {"member": "e⁻ + Si(O)HBr → SiOBr + H⁻ (X = Br)", "ωB97M-V": 2.7, "PBE0-D3(BJ)": 2.72, "r²SCAN-D4": 2.61, "B2GP-PLYP-D3(BJ)": 2.88, "CCSD(T)": 2.77}, {"member": "e⁻ + Si(O)H(OH) → SiO(OH) + H⁻ (X = OH, hydroxo)", "ωB97M-V": 2.99, "PBE0-D3(BJ)": 2.98, "r²SCAN-D4": 2.87, "B2GP-PLYP-D3(BJ)": 3.16, "CCSD(T)": 3.04}], "agreement": {"margin": 0.05, "all methods": {"on_each_member's_sign": {"agree": 3, "disagree": 0}, "on_each_pair's_order": {"agree": 3, "disagree": 0}}, "PBE0-D3(BJ) against ωB97M-V": {"on_each_member's_sign": {"agree": 3, "disagree": 0}, "on_each_pair's_order": {"agree": 3, "disagree": 0}, "mean_difference": 0.00333, "mean_absolute_difference_as_percent_of_the_mean_size": 0.4, "mean_absolute_difference_in_changes_between_members_as_percent_of_their_mean_size": 10.3}, "r²SCAN-D4 against ωB97M-V": {"on_each_member's_sign": {"agree": 3, "disagree": 0}, "on_each_pair's_order": {"agree": 3, "disagree": 0}, "mean_difference": -0.103, "mean_absolute_difference_as_percent_of_the_mean_size": 3.6, "mean_absolute_difference_in_changes_between_members_as_percent_of_their_mean_size": 10.3}, "B2GP-PLYP-D3(BJ) against ωB97M-V": {"on_each_member's_sign": {"agree": 3, "disagree": 0}, "on_each_pair's_order": {"agree": 3, "disagree": 0}, "mean_difference": 0.173, "mean_absolute_difference_as_percent_of_the_mean_size": 6.1, "mean_absolute_difference_in_changes_between_members_as_percent_of_their_mean_size": 3.4}, "CCSD(T) against ωB97M-V": {"on_each_member's_sign": {"agree": 3, "disagree": 0}, "on_each_pair's_order": {"agree": 3, "disagree": 0}, "mean_difference": 0.0567, "mean_absolute_difference_as_percent_of_the_mean_size": 2.0, "mean_absolute_difference_in_changes_between_members_as_percent_of_their_mean_size": 6.9}}}, {"quantity": "the threshold at 0 K of dissociative ionisation, in eV", "methods_and_checks": ["A threshold is the least energy that an electron has to bring for the parts at rest, with no barrier or resonance calculated, and a negative one means that the step gives out energy. Single points in PySCF, in a triple-zeta basis with diffuse functions (quadruple zeta for CCSD(T)), on ωB97X-D3(BJ) structures, with a shared spin–orbit shift and, unless the value is vertical, zero-point energy. A member may never have been made. Each ion has the lowest form that any start reached. Other isomers weren't searched for, and may lie lower. The check that follows covers only the members that are marked as within it. On 16 measured thresholds of dissociative ionisation (of halomethanes, three hydrides and three carbonyls), ωB97M-V is off by a mean of 0.25 eV (2.1%), which passes the limit of 3% that was set beforehand, as do its trends."], "members": [{"member": "e⁻ + Si(O)HMe → Si(O)Me⁺ + H + 2 e⁻ (X = Me)", "ωB97M-V": 11.67, "PBE0-D3(BJ)": 11.66, "r²SCAN-D4": 11.67, "B2GP-PLYP-D3(BJ)": 11.6, "CCSD(T)": 11.72}, {"member": "e⁻ + Si(O)HBr → SiOBr⁺ + H + 2 e⁻ (X = Br)", "ωB97M-V": 12.52, "PBE0-D3(BJ)": 12.49, "r²SCAN-D4": 12.47, "B2GP-PLYP-D3(BJ)": 12.4, "CCSD(T)": 12.5}, {"member": "e⁻ + Si(O)H(OH) → SiO(OH)⁺ + H + 2 e⁻ (X = OH, hydroxo)", "ωB97M-V": 12.85, "PBE0-D3(BJ)": 12.84, "r²SCAN-D4": 12.83, "B2GP-PLYP-D3(BJ)": 12.76, "CCSD(T)": 12.85}], "agreement": {"margin": 0.05, "all methods": {"on_each_member's_sign": {"agree": 3, "disagree": 0}, "on_each_pair's_order": {"agree": 3, "disagree": 0}}, "PBE0-D3(BJ) against ωB97M-V": {"on_each_member's_sign": {"agree": 3, "disagree": 0}, "on_each_pair's_order": {"agree": 3, "disagree": 0}, "mean_difference": -0.0167, "mean_absolute_difference_as_percent_of_the_mean_size": 0.1, "mean_absolute_difference_in_changes_between_members_as_percent_of_their_mean_size": 1.7}, "r²SCAN-D4 against ωB97M-V": {"on_each_member's_sign": {"agree": 3, "disagree": 0}, "on_each_pair's_order": {"agree": 3, "disagree": 0}, "mean_difference": -0.0233, "mean_absolute_difference_as_percent_of_the_mean_size": 0.2, "mean_absolute_difference_in_changes_between_members_as_percent_of_their_mean_size": 4.2}, "B2GP-PLYP-D3(BJ) against ωB97M-V": {"on_each_member's_sign": {"agree": 3, "disagree": 0}, "on_each_pair's_order": {"agree": 3, "disagree": 0}, "mean_difference": -0.0933, "mean_absolute_difference_as_percent_of_the_mean_size": 0.8, "mean_absolute_difference_in_changes_between_members_as_percent_of_their_mean_size": 4.2}, "CCSD(T) against ωB97M-V": {"on_each_member's_sign": {"agree": 3, "disagree": 0}, "on_each_pair's_order": {"agree": 3, "disagree": 0}, "mean_difference": 0.01, "mean_absolute_difference_as_percent_of_the_mean_size": 0.2, "mean_absolute_difference_in_changes_between_members_as_percent_of_their_mean_size": 5.9}}}, {"quantity": "the threshold at 0 K of dissociative attachment, with the electron on what remains, in eV", "methods_and_checks": ["A threshold is the least energy that an electron has to bring for the parts at rest, with no barrier or resonance calculated, and a negative one means that the step gives out energy. Single points in PySCF, in a triple-zeta basis with diffuse functions (quadruple zeta for CCSD(T)), on ωB97X-D3(BJ) structures, with a shared spin–orbit shift and, unless the value is vertical, zero-point energy. A member may never have been made. Each ion has the lowest form that any start reached. Other isomers weren't searched for, and may lie lower. Thresholds of attachment aren't checked against measurements."], "members": [{"member": "e⁻ + Si(O)HMe → Si(O)Me⁻ + H (X = Me)", "ωB97M-V": 1.66, "PBE0-D3(BJ)": 1.66, "r²SCAN-D4": 1.72, "B2GP-PLYP-D3(BJ)": 1.7, "CCSD(T)": 1.65}, {"member": "e⁻ + Si(O)HBr → SiOBr⁻ + H (X = Br)", "ωB97M-V": 0.14, "PBE0-D3(BJ)": 0.18, "r²SCAN-D4": 0.27, "B2GP-PLYP-D3(BJ)": 0.2, "CCSD(T)": 0.2}, {"member": "e⁻ + Si(O)H(OH) → SiO(OH)⁻ + H (X = OH, hydroxo)", "ωB97M-V": 1.13, "PBE0-D3(BJ)": 1.14, "r²SCAN-D4": 1.23, "B2GP-PLYP-D3(BJ)": 1.19, "CCSD(T)": 1.16}], "agreement": {"margin": 0.05, "all methods": {"on_each_member's_sign": {"agree": 3, "disagree": 0}, "on_each_pair's_order": {"agree": 3, "disagree": 0}}, "PBE0-D3(BJ) against ωB97M-V": {"on_each_member's_sign": {"agree": 3, "disagree": 0}, "on_each_pair's_order": {"agree": 3, "disagree": 0}, "mean_difference": 0.0167, "mean_absolute_difference_as_percent_of_the_mean_size": 1.7, "mean_absolute_difference_in_changes_between_members_as_percent_of_their_mean_size": 2.6}, "r²SCAN-D4 against ωB97M-V": {"on_each_member's_sign": {"agree": 3, "disagree": 0}, "on_each_pair's_order": {"agree": 3, "disagree": 0}, "mean_difference": 0.0967, "mean_absolute_difference_as_percent_of_the_mean_size": 9.9, "mean_absolute_difference_in_changes_between_members_as_percent_of_their_mean_size": 4.6}, "B2GP-PLYP-D3(BJ) against ωB97M-V": {"on_each_member's_sign": {"agree": 3, "disagree": 0}, "on_each_pair's_order": {"agree": 3, "disagree": 0}, "mean_difference": 0.0533, "mean_absolute_difference_as_percent_of_the_mean_size": 5.5, "mean_absolute_difference_in_changes_between_members_as_percent_of_their_mean_size": 1.3}, "CCSD(T) against ωB97M-V": {"on_each_member's_sign": {"agree": 3, "disagree": 0}, "on_each_pair's_order": {"agree": 3, "disagree": 0}, "mean_difference": 0.0267, "mean_absolute_difference_as_percent_of_the_mean_size": 3.4, "mean_absolute_difference_in_changes_between_members_as_percent_of_their_mean_size": 4.6}}}]}